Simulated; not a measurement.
{"formula": "NaBaBO3", "space_group": "C2/m", "property": "orbital make-up of the electronic states", "method": {"name": "r²SCAN, with Löwdin's projections of the states", "program": "our DFT code", "known_error": "In our tests on 61 crystals, our DFT code and VASP agreed within 0.05 eV on a centre and 1 point on a share nine times in ten, but another choice of orbitals often changes a share by 10 to 60% of itself, and typically moves a centre by 0.1 eV, or by 0.3 for an early metal's d and 0.7 for a metal's p."}, "notes": ["Our DFT code projects the states on free atoms' orbitals, made orthogonal by Löwdin's method, and our own script averages over energy, so counts and shares are approximate.", "A shell's centre is the mean energy of the middle 80% of its filled states, over all its element's atoms, and its marks are the means around their 10% and 90% points. Its count includes its share of the bonds, so a formally empty shell has one too.", "What a shell has below the lowest energy that is counted, as in the 2s bands of N, O and F, is left out, so its count can be short.", "Energies are from the valence-band top, and states are counted down to −12 eV, or −17 for Ba 5p. A shell may have gaps between its marks, so its centre is a mean and needn't be a level. Weight in a distant band can pull a mark far out, and the centre too.", "The shares of the highest filled and the lowest empty state are means over any states that are degenerate with them. Those within 0.3 eV can differ, since a flatter band nearby can outweigh that state.", "The empty d shell of Ba is projected on for the shares, and not for the counts.", "The d shell of Ba is wide enough to take in part of the neighbours' states, so its weight in the filled states can be too high.", "These states are calculated without spin–orbit coupling, which would split Ba 5p.", "The remaining notes are on the crystal's structure and ground state.", "The gap in r²SCAN is typically 20 to 30% too narrow, by our tests."], "caution": "Some of these results are doubtful; see the notes after them.", "structure": {"cell": {"a": 9.569, "b": 5.561, "c": 6.155, "beta": 99.03}, "sites": [["Na", "2a", 0, 0, 0], ["Na", "2c", 0, 0, 0.5], ["Ba", "4i", 0.3336, 0, 0.2571], ["B", "4i", 0.332, 0, 0.7485], ["O", "4i", 0.2016, 0, 0.8198], ["O", "8j", 0.1024, 0.2857, 0.2896]], "relaxed_in": "r²SCAN", "starting_structure": "a measured one from the Crystallography Open Database"}, "values": {"filled_shells": {"Ba 5p": {"electrons_per_atom": 5.9, "centre_eV": -10.61, "lower_mark_eV": -10.9, "upper_mark_eV": -9.4}, "B 2p": {"electrons_per_atom": 1.1, "centre_eV": -3.81, "lower_mark_eV": -5.8, "upper_mark_eV": -3.3}, "O 2p": {"electrons_per_atom": 5.1, "centre_eV": -2.17, "lower_mark_eV": -4.8, "upper_mark_eV": -0.5}}, "shares_within_0.3_eV_of_the_valence_band_top_percent": {"O 2p": 94, "Ba 5d": 4, "the rest": 2}, "shares_within_0.3_eV_of_the_conduction_band_bottom_percent": {"Ba 5d": 43, "O 2p": 4, "B 2p": 1, "the rest": 52}, "shares_of_the_highest_filled_state_percent": {"O 2p": 98, "Ba 5d": 1, "the rest": 2}, "shares_of_the_lowest_empty_state_percent": {"Ba 5d": 38, "O 2p": 2, "B 2p": 1, "the rest": 59}}, "ground_state": {"method": "r²SCAN", "program": "our DFT code", "energy_above_hull_meV_per_atom": 0, "magnetic_order": "none"}, "notes_on_the_results": {"notes": ["The highest energy at which Ba 5p holds most of the states is −10.29 eV, and the next band begins 4.55 eV above that.", "The rest of the states lies in shells that aren't named, such as most elements' outer s, or in no orbital, as between the atoms. At the conduction-band bottom it is so large that the named shells are a poor description. Most metals' empty p shells aren't projected on, so their neighbours' counts and shares take in part of that weight."]}, "run_times": {"this_property": ["Our DFT code, r²SCAN single point with density of states, 2 runs (12 atoms, 144 k-points, 1,296-point k-mesh for the density of states): 14 to 19 s each on 16 vCPUs (AMD EPYC).", "Of these, the runs added for the analysis of the shells (methods run: r²SCAN) used 3.7 vCPU-minutes.", "Of these, the runs added for the analysis of the band edges (methods run: r²SCAN) used 5.1 vCPU-minutes.", "A calculation may also rest on runs that weren't added for it."]}}